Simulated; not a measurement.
{"formula": "Ba3SrNb2O9", "space_group": "P-3m1", "property": "surface energy and band edges", "of": {"face": "(0 1 -1 1)", "termination": "half a plane of BaO, with Ba at 0.15 Å beneath it as cut"}, "method": {"name": "r²SCAN on a slab, with HSE06 for the band edges that are marked so", "program": "dft", "known_error": "In our tests on ten faces, ionisation energies were on average 0.4 eV off in HSE06 and 0.8 in r²SCAN, and up to 1.1 and 1.7 too low (MgO), and seven faces' affinities 0.3 and 0.4 eV off on average, and up to 0.9 and 1.2; the surface energy is untested."}, "notes": ["The cut leaves half of one plane on each side, and a face that ends in a whole plane can have very different values.", "The cut breaks 18.2 Ba–O (2.85 to 2.98 Å), 3.6 Sr–O (2.39 Å) and 1.8 Nb–O (2.15 Å) bonds per nm², besides 10.9 Ba–O (3.49 Å) contacts, for the two new faces together.", "The slab is bare and stoichiometric. A learned potential (PET-OMat) chose its cut and starting positions, from which r²SCAN relaxed it, with its middle held. A reconstruction may have been missed.", "The remaining notes are on the crystal's structure and ground state.", "A real form can lie above another if it is made at high pressure or temperature. DFT can also misrank two forms, as r²SCAN puts rutile above anatase, and hcp Co above bcc.", "In a wide-gap oxide of Ti, V, Nb, Ta, Mo or W, the gap in r²SCAN is typically 0 to 15% below the measured edge of absorption, by our tests."], "caution": "Some of these results are doubtful; see the notes after them.", "structure": {"cell": {"a": 5.958, "c": 7.643}, "sites": [["Ba", "1a", 0, 0, 0], ["Ba", "2d", "1/3", "2/3", 0.2972], ["Sr", "1b", 0, 0, 0.5], ["Nb", "2d", "1/3", "2/3", 0.8322], ["O", "3e", 0.5, 0, 0], ["O", "6i", 0.1771, 0.8229, 0.7023]], "relaxed_in": "r²SCAN", "starting_structure": "a calculated one from the Materials Project", "slab": {"atoms": 150, "thickness_A": 21.4, "surface_cell": {"a": 5.96, "b": 18.44, "gamma": 90.0}}}, "values": {"surface_energy_J_per_m2": 0.84, "ionisation_energy_eV": 3.89, "electron_affinity_eV": 0.43, "ionisation_energy_hse06_eV": 4.57, "electron_affinity_hse06_eV": 0.12, "tensile_surface_stress_averaged_over_directions_N_per_m": 0.3, "outer_atoms_move_out_from_slab_middle_A": {"Ba": -0.33, "O": -0.23}}, "ground_state": {"method": "r²SCAN", "program": "dft", "energy_above_hull_meV_per_atom": 8, "magnetic_order": "none"}, "notes_on_the_results": {"notes": ["Relaxed in a learned potential, the crystal itself gains a little by distorting, which may have lowered this surface energy by up to 0.06 J/m².", "Another cut of this face gives 0.84 J/m², as the mean of its two sides.", "Another cut of this face, which the learned potential puts about as low or lower, wasn't calculated to the end or failed a check.", "The remaining notes are on the crystal's structure and ground state.", "The crystal lies 8 meV per atom above another structure of this formula, a measured one (COD 2020161) in space group P6_3/m."]}, "run_times": {"this_property": ["The learned potential PET-OMat, first guess at the structure, which DFT may not use (15 atoms): 10 s on 4 vCPUs (Intel Xeon).", "The learned potential PET-OMat, screening and relaxations of candidate slabs, 3 runs (at most 128 atoms): from 2.9 min (1 face) to 18 min (12 faces) on 16 vCPUs (AMD EPYC), summing to 28 min.", "r²SCAN relaxation in a fixed cell, 9 runs (cell with vacuum): from 18 s (45 atoms, 9 k-points, 7 steps) to 99 s (150 atoms, 3 k-points, 9 steps) on 16 vCPUs (AMD EPYC), summing to 8.9 min.", "r²SCAN single point, 14 runs (cell with vacuum): from 20 s (45 atoms, 9 k-points) to 2.7 min (150 atoms, 6 k-points) on 16 vCPUs (AMD EPYC), summing to 13 min.", "r²SCAN single point, 5 runs: from 12 s (15 atoms, 64 k-points) to 49 s (30 atoms, 48 k-points) on 4 vCPUs (AMD EPYC), summing to 2.2 min.", "r²SCAN single point with band energies, 4 runs (cell with vacuum): from 84 s (90 atoms, 8 k-points, bands at 18 k-points) to 4.2 min (150 atoms, 8 k-points, bands at 13 k-points) on 16 vCPUs (AMD EPYC), summing to 9.6 min.", "r²SCAN single point with band energies (15 atoms, 36 k-points, bands at 1 k-point): 7 s on 4 vCPUs (AMD EPYC).", "HSE06 single point with band energies (15 atoms, 36 k-points, bands at 1 k-point): 15 s on 16 vCPUs (AMD EPYC).", "HSE06 single point, 3 runs (cell with vacuum): from 97 s (45 atoms, 9 k-points) to 3.3 min (90 atoms, 3 k-points) on 16 vCPUs (AMD EPYC), summing to 7.2 min.", "Together these used 18 vCPU-hours.", "These runs were for 5 cuts of its faces together."]}}